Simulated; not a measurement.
{"title": "Selective deposition: Ru(tmm)(CO)₃ [tricarbonyl(trimethylenemethane)ruthenium] on a layer of the inhibitor SiMe₃(NMe₂) [(dimethylamino)trimethylsilane] on hydroxylated wurtzite ZnO(0001), with 5.6 bridging OH per nm²", "layer": {"each_molecule_binds_by": "SiMe₃(NMe₂) + H* → SiC₃H₉* + C₂H₇N", "molecules_in_the_full_cell": 4, "molecules_per_nm2": 2.8, "note": "The layer is taken as given here, whether or not it would form and last at a process's temperature."}, "notation": "A star marks what is bound to the surface, and an inhibitor's group is written as its formula in square brackets.", "series": [{"series": "Selective deposition: Ru(tmm)(CO)₃ [tricarbonyl(trimethylenemethane)ruthenium] on a layer of SiMe₃(NMe₂) [(dimethylamino)trimethylsilane] on each surface", "what_changes": "the surface"}, {"series": "Selective deposition: each precursor on a layer of SiMe₃(NMe₂) [(dimethylamino)trimethylsilane] on hydroxylated wurtzite ZnO(0001), with 5.6 bridging OH per nm²", "what_changes": "the precursor"}, {"series": "Selective deposition: Ru(tmm)(CO)₃ [tricarbonyl(trimethylenemethane)ruthenium] on a layer of each inhibitor on hydroxylated wurtzite ZnO(0001), with 5.6 bridging OH per nm²", "what_changes": "the inhibitor"}], "method": {"slab": "The slab was cut from the bulk crystal, with 4 bilayers, of which the lowest 2 are held. It has one OH for every two top Zn, at places that were sought with the learned potential PET-MAD and ranked in r²SCAN+rVV10. Its back has H on half of the O, which fills its bands. Its pattern was then repeated in a wider cell. Learned potentials proposed the layer's packing. For this record DFT relaxed all but the 72 held atoms of the slab's 200 (Zn₆₄Si₄C₁₂H₄₈O₇₂), in a periodic cell of 12.90 by 12.90 Å at 120° (1.44 nm²) that is 32.5 Å high. Those atoms and that height are the full layer's.", "dft": "Plane-wave PAW DFT, with a cutoff of 540 eV (around which the plane waves fade out), the Γ point alone, Gaussian smearing of 0.01 eV and a dipole correction. Each gas is one molecule in a box, at the same cutoff. Structures were converged on r²SCAN+rVV10's own forces, to 0.05 eV/Å, or at worst 0.1, unless a doubt says otherwise, by our optimiser, in which a learned potential only chooses the next point. Each energy is then a single point with a search for lower electronic states, magnetic ones included. The values in HSE06-D3(BJ), optB88-vdW, rev-vdW-DF2 and ωB97M-V are such single points on r²SCAN+rVV10's structures, and not those methods' own minima or saddles.", "search": "The structures were proposed by the potential PET-MAD (PET-MAD-S 1.6, learned from r²SCAN without spin), with D3(BJ) added. For binding, the whole precursor was dropped on the layer from up to 26 starts, and the lowest were briefly annealed with the layer. A reaction's own start counts as bound too, unless the potential's way in to it has a hump that would hinder it. A lower start behind such a hump is noted, or listed as a reaction if it binds by over 1.8 eV. Each search's energies count from the lowest, in DFT, of a few forms of the layer alone, among them any lower one that it had itself made. These reactions were searched, unless a note says otherwise: the sort that is fastest on the clean face and up to two others, at the roomiest places that the layer leaves, and the likeliest of a few sorts of attack on the inhibitor. For each, the precursor was lowered into the layer from up to 26 starts, held with its bonds half made, and annealed. The lowest structures were climbed to saddles, or scanned along those bonds. Where the top was low, the precursor was also drawn back out by stages, to look for a higher point on its way in. DFT then converged the best path's top and its products, but didn't follow the path between them. A saddle has a negative curvature in DFT along the reacting bonds, and may have soft unstable motions besides. Where none was reached, the top is a structure that springs held, without the springs' energy, which can lie above or below the true saddle. Where the way in has a top too, the values are for the one whose free energy at 500 K is estimated to be higher, and each rate takes whichever is higher by its own method and temperature. One search or more was repeated with springs that keep the face's reacting atoms or the attacked inhibitor in place, as its first path had strayed. That can also bar a real path, such as one that pulls an atom out of the face. A second learned potential also annealed some of the best structures, and its structure is used where DFT found that clearly lower. A lower pose or path, or another reaction altogether, may exist.", "states": "All of these are r²SCAN+rVV10's, unless a key names another method. An atom's number is its place in the cell, and a bonded neighbour is any atom within about 1.3 times the sum of the covalent radii, which at a saddle can be a mere contact. Energies count from the surface before the step, with any arriving gas far away. A slab's gap and edges are those of the whole thin slab at its k-points, surface states and underside included, so they aren't the material's own. The dipole is the whole cell's, and is positive where its positive end is on top. The room above a site is the mean distance to the inhibitors' nearest heavy atom from points 1.5, 3 and 4.5 Å above it, each counted up to 6 Å. Positions are those of the precursor and the atoms that hold it, with the vacuum along +z.", "rates": "Rates are by transition-state theory, from each named method's energies on r²SCAN+rVV10's structures, with a value for each temperature. The spread is the range of the methods' logarithms. rev-vdW-DF2 and optB88-vdW are close kin, so their agreement shows little. Gases are ideal, with their translation, rigid rotation, symmetry number and spin. Calculated vibrations are r²SCAN+rVV10's harmonic ones, of the whole molecule and of the surface's light atoms that it engages. A small imaginary one counts as real, and any under 50 cm⁻¹ is raised to that. Estimated vibrations come from a rule of ours, which turns a gas's rigid motions into soft vibrations and is fitted to calculated ones, so their prefactors are only typical ones. On 919 calculated states, most of them outside that fit, it misses the free energy's thermal part by 12% on average (about 13-fold in a rate at 280 °C), and by far more with bulky ligands, so it's shifted to match a like calculated state where there is one. For a bulky precursor that is bonded or reacting on an insulator's layer, that shift instead comes from fits of ours to how tightly its structure is held, made on about 4,000 calculated states. With each face left out in turn, they miss those states' thermal part by 5% on average (about threefold in a rate at 250 °C). They're less sure in the most crowded states, and at a top that is no saddle. Every site is taken to cover 0.2 nm², to match the calculated one, to ignore its neighbours and to trap each molecule that strikes it while it's empty. Desorption follows from that by detailed balance. “At once” marks a constant over kT/h, about 10¹³ s⁻¹, where this theory fails and no spread is given. A reaction's rate is how fast an unreacted site is converted for good, if that were its only reaction. A product can fall back until its by-product leaves, or until a further step uses it up, which is assumed to take a second. Only the time that a site spends unreacted is counted, so a rate can exceed that step's. The rate includes the wait for a molecule, so it can't exceed the collisions, and methods that all reach that limit may still differ on the barrier. Tunnelling, other conformers and a weakly bound molecule's free gliding are left out, so the spread isn't the whole error. These are single steps on an ideal face, and not rates of growth."}, "known_errors": ["A second check judged r²SCAN+rVV10's mean errors by pass marks that we fixed beforehand. Its measurements are mostly of small molecules, and its desorptions mostly of weakly bound ones, near 200 K. The 55 free-energy barriers to desorption from metals were 22% off, mostly too high, which passes, but is no better than guessing one value for all (rev-vdW-DF2 was 30% off, mostly too low, and misses). Without Au and Ag r²SCAN+rVV10's error is 32%, which would miss. The 31 on bare oxides and graphite were 18% off, which passes (rev-vdW-DF2 was 29% off, and misses). The 20 prefactors of desorption were 1.5 decades off, mostly too high, which only just passes, but is no better than guessing one value for all. The 16 free-energy barriers to a first reaction on metals were 26% off, mostly too low, which misses (rev-vdW-DF2 was 26% off, mostly too low, and misses). The 14 free-energy barriers to a layer's decomposition on metals were 51% off, mostly too high, which misses, and is no better than guessing one value for all (rev-vdW-DF2 was 50% off, and misses). The worst was four times too high, in a perfect layer that left its fragments no free site, and 3 more layers gave no value. The 10 chances that a precursor reacts at a collision were 4.2 decades off, too high in 8, which misses, and is no better than guessing one value for all (rev-vdW-DF2 was 4.0 decades off, too high in 8, and misses). About half of those references are our estimates from the dose that saturates a face, whereas the calculation is for its best site. The 12 chances that H₂ or CH₄ reacts at a collision with a metal were 1.6 decades off, too high in 12, which passes (rev-vdW-DF2 was 1.0 decades off, too high in 10, and passes). The 43 full layers' densities were 27% off, which misses. On metals the outcome was right for 42 of 43 molecules that react on heating, and 18 of 27 that leave whole, which misses. Another 5 of its slowest cases hadn't ended. No rate was checked for a precursor of Mo, Ru or Hf, on a native oxide, or for any precursor on a layer.", "The layer is one packing in a small periodic cell, on an ideal slab, and a missing molecule repeats in every cell. A real layer has a range of gaps, and boundaries and dirt, and can spread aside to make room. A co-reactant can also change it, as by hydrolysing a silane's remaining ligands. So these numbers don't say whether a real film grows. No barrier in a layer has been checked against a measurement.", "Forty cases on layers were searched again, from another seed and with twice the effort. In r²SCAN+rVV10, 76 bound states moved by 0.06 eV on average (5% of the binding), and three were lower by 0.2 to 0.9 eV. 126 reactions' tops moved by 0.15 eV (13% of their mean distance from the gas's level): 12 were lower by 0.2 to 1.3 eV, and 14 higher by 0.2 to 1.0. Both searches share their potentials and their rules for sites, and can miss the same path.", "Outside the rates, energies are electronic ones, extrapolated to no smearing, with no zero-point, thermal or entropy terms and no spin–orbit coupling. They hold for this slab and coverage, and the slab's size wasn't varied for this case.", "These are calculated steps on ideal slabs, and no forecast of whether or where a film grows, even where the methods agree. A rule that we built on such steps called 22 of 50 published cases of selective deposition rightly (44%), where always saying “no selectivity” gets 25."], "doubts": ["The slab is undoped, so the field of the crystal's spontaneous polarisation isn't screened by carriers."], "on_the_full_layer": {"doubts": ["Some of these results are doubtful; see the notes after them."], "the_layer_alone": {"room_above_the_roomiest_site_Å": 2.4, "gap_eV": {"r²SCAN+rVV10": 1.65, "HSE06-D3(BJ)": 2.96}, "band_edges_from_the_vacuum_eV": {"r²SCAN+rVV10": {"highest_filled": -4.99, "lowest_empty": -3.34}, "HSE06-D3(BJ)": {"highest_filled": -5.82, "lowest_empty": -2.86}}, "dipole_e_Å": -0.12}, "binding": {"value": {"quantity": "adsorption energy of the whole precursor, which is negative where it binds", "eV": {"r²SCAN+rVV10": -0.38, "HSE06-D3(BJ)": -0.41, "optB88-vdW": -0.51, "rev-vdW-DF2": -0.33}, "agreement": "The slab's 4 methods with dispersion agree on the sign, and span 0.18 eV, or 47% of r²SCAN+rVV10's value."}, "held_by": "no bond or hydrogen bond, going by distances", "shortest_distances_Å": {"its C to an inhibitor's H": 2.74}, "height_of_its_Ru_above_the_undisturbed_layer's_highest_heavy_atom_Å": 3.9, "bader_charge_of_the_bound_molecule_e": -0.01}, "reactions": [{"sort": "a reaction in which the face's O–H bond parts", "equation": "Ru(tmm)(CO)₃ → RuC₇H₆O₃*, with new covalent bonds"}, {"sort": "loss of its CO to the gas", "equation": "Ru(tmm)(CO)₃ → Ru(tmm)(CO)₂* + CO"}], "not_searched": ["No attack on the inhibitor was searched, since none of the usual sorts suits it and this precursor.", "The clean face's reaction O–H* + Ru(tmm)(CO)₃ → O–Ru(CO)₃(tmm·H)* wasn't searched here."], "rates": {"celsius": [150, 250, 350], "gas_pressure_Pa": 10, "log10_collisions_with_a_site_per_second": [4.2, 4.2, 4.1], "the_whole_molecule": {"vibrations": "estimated", "entropy_of_adsorption_J_per_mol_K_at_250_C_and_1_bar": -184, "desorption": {"log10_rate_constant_per_second": {"r²SCAN+rVV10": ["at once", "at once", "at once"], "rev-vdW-DF2": ["at once", "at once", "at once"], "optB88-vdW": [12.9, "at once", "at once"], "HSE06-D3(BJ)": ["at once", "at once", "at once"]}}, "log10_share_of_sites_taken_if_it_did_not_react": {"r²SCAN+rVV10": [-10.1, -10.8, -11.2], "rev-vdW-DF2": [-10.7, -11.3, -11.7], "optB88-vdW": [-8.6, -9.6, -10.2], "HSE06-D3(BJ)": [-9.8, -10.5, -11.0], "spread": [2.1, 1.7, 1.5]}}, "reactions": [{"equation": "Ru(tmm)(CO)₃ → RuC₇H₆O₃*, with new covalent bonds"}, {"equation": "Ru(tmm)(CO)₃ → Ru(tmm)(CO)₂* + CO"}]}, "notes_on_the_results": {"doubts": ["D3's coefficients for Ru switch near these structures, by a step of about 0.13 eV for each such atom, so HSE06-D3(BJ)'s values are less sure."]}}, "on_the_layer_with_one_molecule_missing": {"the_layer_alone": {"room_above_the_roomiest_site_Å": 4.3, "gap_eV": {"r²SCAN+rVV10": 1.63, "HSE06-D3(BJ)": 2.94}, "band_edges_from_the_vacuum_eV": {"r²SCAN+rVV10": {"highest_filled": -4.86, "lowest_empty": -3.24}, "HSE06-D3(BJ)": {"highest_filled": -5.69, "lowest_empty": -2.74}}, "dipole_e_Å": -0.03}, "binding": {"value": {"quantity": "adsorption energy of the whole precursor, which is negative where it binds", "eV": {"r²SCAN+rVV10": -0.86, "HSE06-D3(BJ)": -0.86, "optB88-vdW": -0.99, "rev-vdW-DF2": -0.67, "ωB97M-V": -0.9}, "agreement": "The slab's 5 methods with dispersion agree on the sign, and span 0.32 eV, or 37% of r²SCAN+rVV10's value."}, "held_by": "hydrogen bonding of its O to the face's H", "shortest_distances_Å": {"its O to the face's H": 2.29}, "height_of_its_Ru_above_the_undisturbed_layer's_highest_heavy_atom_Å": 0.9, "bader_charge_of_the_bound_molecule_e": -0.04}, "reactions": [{"sort": "a reaction in which the face's O–H bond parts", "equation": "Ru(tmm)(CO)₃ → RuC₇H₆O₃*, with new covalent bonds, where the product has changes beyond this equation (1 C–H bond formed with the surface's H)", "outcome": "DFT converged a saddle, which in the learned potential leads from the whole precursor to the products. On the way in between the inhibitors, the potential found no hump that lay above both its own top of the reaction and a level 1.1 eV under the gas.", "doubts": ["Some of these results are doubtful; see the notes after them."], "values": [{"quantity": "energy of the saddle, from the layer and the gas apart", "eV": {"r²SCAN+rVV10": -0.11, "HSE06-D3(BJ)": -0.16, "optB88-vdW": -0.14, "rev-vdW-DF2": 0.1, "ωB97M-V": 0.08}, "agreement": "The slab's 5 methods with dispersion disagree on the sign, and span 0.26 eV, or 236% of r²SCAN+rVV10's value."}, {"quantity": "barrier, from the bound precursor to the saddle", "eV": {"r²SCAN+rVV10": 0.75, "HSE06-D3(BJ)": 0.7, "optB88-vdW": 0.86, "rev-vdW-DF2": 0.77, "ωB97M-V": 0.99}, "agreement": "The slab's 5 methods with dispersion span 0.29 eV, or 39% of r²SCAN+rVV10's value."}, {"quantity": "that top less the same reaction's on the clean face, each from its own reactants apart, in its own cell and at its own best site, which needn't be the same one", "eV": {"r²SCAN+rVV10": 0.1, "HSE06-D3(BJ)": 0.07, "optB88-vdW": 0.12, "rev-vdW-DF2": 0.17}, "agreement": "The slab's 4 methods with dispersion agree on the sign, and span 0.10 eV, or 100% of r²SCAN+rVV10's value."}, {"quantity": "reaction energy with all the products on the surface, from the layer and the gas apart", "eV": {"r²SCAN+rVV10": -1.21, "HSE06-D3(BJ)": -1.21, "optB88-vdW": -1.23, "rev-vdW-DF2": -0.9, "ωB97M-V": -1.04}, "agreement": "The slab's 5 methods with dispersion agree on the sign, and span 0.33 eV, or 27% of r²SCAN+rVV10's value."}], "states": [{"state": "the reaction's top", "energy_eV": -0.11, "lengths_Å": {"C204–O138": 1.36, "O138–H145": 1.29}, "height_of_its_Ru_above_the_undisturbed_layer's_highest_heavy_atom_Å": 0.6, "bonded_neighbours_Å": {"O138": "C204 1.36, Zn130 2.03", "H145": "none", "C204": "O205 1.23, O138 1.36, Ru189 2.06"}, "bader_charges_e": {"O138": -1.2, "H145": 0.42, "C204": 1.36}, "gap_eV": {"r²SCAN+rVV10": 1.65, "HSE06-D3(BJ)": 2.71}, "dipole_e_Å": -0.46}, {"state": "the products on the surface", "energy_eV": -1.21, "lengths_Å": {"C204–O138": 1.29, "O138–H145": 2.71}, "height_of_its_Ru_above_the_undisturbed_layer's_highest_heavy_atom_Å": 0.3, "bonded_neighbours_Å": {"O138": "C204 1.29, Zn130 2.07, Ru189 2.38", "H145": "C193 1.09", "C204": "O205 1.24, O138 1.29, Ru189 1.99"}, "bader_charges_e": {"O138": -1.23, "H145": 0.01, "C204": 1.49}, "gap_eV": {"r²SCAN+rVV10": 1.64, "HSE06-D3(BJ)": 2.82}, "dipole_e_Å": -0.4}], "positions_Å": {"the reaction's top": "Zn130 6.36 7.31 15.28; O138 6.52 7.26 17.31; H145 7.34 7.12 18.29; Ru189 6.26 8.05 19.89; C190 7.92 8.11 21.55; C191 8.29 8.36 20.22; C192 7.86 9.56 19.57; C193 8.37 7.21 19.29; H194 8.13 7.15 21.99; H195 7.76 8.94 22.23; H196 8.17 9.71 18.54; H197 7.74 10.46 20.15; H198 9.02 7.43 18.44; H199 8.61 6.25 19.75; C200 5.05 9.26 20.58; O201 4.36 10.06 21.04; C202 5.30 6.54 20.53; O203 4.76 5.64 21.00; C204 5.57 7.98 17.95; O205 4.62 8.42 17.31"}, "notes_on_the_results": {"doubts": ["Bonds that the equation doesn't show have changed in the products on the surface (H145–C193 formed), and its energy includes that."]}}, {"sort": "loss of its CO to the gas", "equation": "Ru(tmm)(CO)₃ → Ru(tmm)(CO)₂* + CO"}], "not_searched": ["No attack on the inhibitor was searched, since none of the usual sorts suits it and this precursor.", "The clean face's reaction O–H* + Ru(tmm)(CO)₃ → O–Ru(CO)₃(tmm·H)* wasn't searched here."]}, "run_times": ["annealing of the layer with the learned potential PET-MAD and D3(BJ), 2 runs (188 to 200 atoms): 457 to 554 s each on 16 vCPUs (AMD EPYC, Intel Xeon).", "search for the precursor's poses on the layer with the learned potential PET-MAD and D3(BJ), 2 runs (205 to 217 atoms): 883 to 899 s each on 16 vCPUs (AMD EPYC).", "search for the precursor's reaction in the layer with the learned potential PET-MAD and D3(BJ), 6 runs (205 to 217 atoms): 2,677 to 4,060 s each on 16 vCPUs (AMD EPYC, Intel Xeon).", "r²SCAN+rVV10 relaxation of a molecule in the DFT code, with the learned potential PET-MAD choosing the steps, 2 runs (2 to 17 atoms): 14 to 42 s each on 8 vCPUs (AMD EPYC).", "r²SCAN+rVV10 single point of a molecule in the DFT code, with a search for lower electronic states, 2 runs (2 to 17 atoms): 18 to 45 s each on 8 vCPUs (AMD EPYC).", "r²SCAN+rVV10 relaxation, with the learned potential PET-MAD choosing the steps, 15 runs (188 to 217 atoms): 36 to 476 s each on 16 vCPUs (AMD EPYC, Intel Xeon).", "anneals by molecular dynamics, and relaxations with a learned potential, and not DFT, 7 runs (205 to 217 atoms): 131 to 205 s each on one shared H100.", "r²SCAN+rVV10 single point, with a search for lower electronic states, 12 runs (188 to 217 atoms): 249 to 665 s each on 16 vCPUs (Intel Xeon).", "r²SCAN+rVV10 search for a saddle in the DFT code, with the learned potential PET-MAD choosing the steps, 3 runs (205 to 217 atoms): 313 to 733 s each on 16 vCPUs (Intel Xeon).", "r²SCAN+rVV10 held relaxation, with the learned potential PET-MAD choosing the steps (217 atoms): 247 s on 16 vCPUs (AMD EPYC).", "rev-vdW-DF2 single point, with a search for lower electronic states, 2 runs (188 to 200 atoms): 98 to 210 s each on 16 vCPUs (AMD EPYC, Intel Xeon).", "optB88-vdW single point, with a search for lower electronic states, 2 runs (188 to 200 atoms): 110 to 231 s each on 16 vCPUs (AMD EPYC, Intel Xeon).", "HSE06-D3(BJ) single point, with a search for lower electronic states, 2 runs (188 to 200 atoms): 474 to 668 s each on 16 vCPUs (AMD EPYC, Intel Xeon).", "rev-vdW-DF2 single point of a molecule in the DFT code, with a search for lower electronic states, 2 runs (2 to 17 atoms): 12 to 36 s each on 8 vCPUs (AMD EPYC).", "optB88-vdW single point of a molecule in the DFT code, with a search for lower electronic states, 2 runs (2 to 17 atoms): 10 to 38 s each on 8 vCPUs (AMD EPYC).", "HSE06-D3(BJ) single point of a molecule in the DFT code, with a search for lower electronic states (17 atoms): 16 s on one H200.", "rev-vdW-DF2 single points on 4 structures in the DFT code, with a search for lower electronic states (217 atoms): 977 s on 16 vCPUs (Intel Xeon).", "optB88-vdW single points on 4 structures in the DFT code, with a search for lower electronic states (217 atoms): 1,316 s on 16 vCPUs (Intel Xeon).", "HSE06-D3(BJ) single points on 4 structures in the DFT code, with a search for lower electronic states (217 atoms): 3,384 s on 16 vCPUs (Intel Xeon).", "ωB97M-V single point, with a search for lower electronic states (188 atoms): 1,830 s on 16 vCPUs (Intel Xeon).", "ωB97M-V single point of a molecule in the DFT code, with a search for lower electronic states (17 atoms): 24 s on one H200.", "HSE06-D3(BJ) single point of a molecule in the DFT code, with a search for lower electronic states (2 atoms): 11 s on 8 vCPUs (AMD EPYC).", "ωB97M-V single point of a molecule in the DFT code, with a search for lower electronic states (2 atoms): 28 s on 8 vCPUs (AMD EPYC).", "rev-vdW-DF2 single points on 6 structures in the DFT code, with a search for lower electronic states (205 atoms): 622 s on 16 vCPUs (AMD EPYC).", "optB88-vdW single points on 6 structures in the DFT code, with a search for lower electronic states (205 atoms): 942 s on 16 vCPUs (Intel Xeon).", "HSE06-D3(BJ) single points on 6 structures in the DFT code, with a search for lower electronic states (205 atoms): 7,556 s on 16 vCPUs (Intel Xeon).", "ωB97M-V single points on 6 structures in the DFT code, with a search for lower electronic states (205 atoms): 25,859 s on 16 vCPUs (Intel Xeon).", "r²SCAN+rVV10 force constants by finite differences in the DFT code, 3 runs (188 to 205 atoms): 596 to 3,544 s each on 16 vCPUs (Intel Xeon).", "r²SCAN+rVV10 force constants by finite differences in the DFT code (17 atoms): 810 s on 8 vCPUs (AMD EPYC)."]}